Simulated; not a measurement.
{"formula": "Mg3Al2Si3O12", "space_group": "Ia-3d", "property": "relaxed structure and ground state", "method": {"name": "vdW-DF2", "program": "VASP 6.6.1", "in_general": "The crystal is relaxed with density functional theory in VASP, a plane-wave PAW code, using vdW-DF2, a nonlocal van der Waals functional, with spin. DFT starts from a learned potential's guess (PET-MAD or PET-OMat) where that lies near the starting structure, and from the starting structure too where the guess goes far. A few collinear magnetic orders are tried wherever a moment survives, and the relaxation keeps the starting symmetry unless such an order lowers it. All this is at 0 K, for perfectly ordered crystals, without zero-point energy, spin–orbit coupling or a Hubbard U. VASP gives the energies, forces and stresses, and our own optimiser moves the atoms and the cell, with the stress corrected for the finite cutoff."}, "structure": {"cell": {"a": 11.671}, "sites": [["Mg", "24c", 0.125, 0, 0.25], ["Al", "16a", 0, 0, 0], ["Si", "24d", 0.375, 0, 0.25], ["O", "96h", 0.0326, 0.5496, 0.3463]], "relaxed_in": "vdW-DF2", "starting_structure": "a measured one from the Crystallography Open Database", "before_relaxation": {"space_group": "Ia-3d", "cell": {"a": 11.454}, "sites": [["Mg", "24c", 0.125, 0, 0.25], ["Al", "16a", 0, 0, 0], ["Si", "24d", 0.375, 0, 0.25], ["O", "96h", 0.0329, 0.5503, 0.3467]]}}, "values": {"volume_Å3_per_atom": 9.94, "density_g_per_cm3": 3.37, "formation_energy_eV_per_atom": -3.104, "band_gap_eV": 4.94, "least_direct_gap_eV": 4.96, "magnetic_order": "none"}, "measured": ["Measured at 300 K: a = 11.454 Å (Pavese et al., American Mineralogist 80, 457, 1995; COD 9001685). The relaxed volume is 5.8% larger. In the measured cell, the relaxed fractional coordinates put every atom within 0.01 Å of its measured place."], "notes_on_the_results": {"notes": ["Relaxed Mg₃Al₂Si₃O₁₂: space group Ia-3d, 80 atoms in the primitive cell, 9.94 Å³ per atom, 3.37 g/cm³", "Neighbours: Mg has 8 O (4 at 2.23 and 4 at 2.39 Å). Al has 6 O at 1.92 Å [AlO₆ octahedron]. Si has 4 O at 1.66 Å [SiO₄ tetrahedron, angles 99 to 115°]. O has 1 Si at 1.66 Å, 1 Al at 1.92 Å (Si–O–Al 131°) and 2 Mg at 2.23 and 2.39 Å. The shortest Mg–Si distance is 2.92 Å, Mg–Al 3.26 Å, Al–Si 3.26 Å, Mg–Mg 3.57 Å and Si–Si 3.57 Å.", "Formation energy: −3.104 eV per atom, from hcp Mg (space group P6_3/mmc), fcc Al (space group Fm-3m), Si (space group Fd-3m) and O₂ molecules.", "Magnetism: no moments survive from a start with parallel spins.", "Band gap (vdW-DF2): 4.94 eV, indirect, from H to Γ. The least direct gap is 4.96 eV, at Γ."]}, "run_times": {"this_calculation": ["The learned potential PET-MAD, first guess at the structure, which DFT may not use (80 atoms): 13 s on 4 vCPUs (Intel Xeon).", "VASP, vdW-DF2 single point, 2 runs (80 atoms): 4.0 min (2×2×2 k-mesh, spin-polarised, light settings) and 5.0 min (3×3×3 k-mesh) on 32 vCPUs.", "The learned potential PET-OMat, finite-difference Hessian to precondition DFT's relaxation (80 atoms): 14 s on 4 vCPUs (AMD EPYC).", "VASP, vdW-DF2 relaxation (80 atoms, 2×2×2 k-mesh, 4 steps): 19 min on 32 vCPUs (AMD EPYC).", "VASP, vdW-DF2 single point with band energies (80 atoms, 3×3×3 k-mesh, bands at 13 k-points): 11 min on 32 vCPUs (AMD EPYC).", "Together these used 21 vCPU-hours."]}}